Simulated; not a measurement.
{"formula": "InSbO3", "space_group": "R3m", "property": "spin–orbit splittings at the band edges", "method": {"name": "r²SCAN with spin–orbit coupling", "program": "dft", "known_error": "In our tests on 11 semiconductors with no atom heavier than tellurium, r²SCAN's split-off energies were typically 5% under the measured ones (in Carrier and Wei, arXiv:cond-mat/0403409), while its gaps are usually too narrow, and its spin splittings have had only one test against measurement (Sakano et al., arXiv:1205.3005)."}, "notes": ["The bands, and so the gap, were made self-consistent with spin–orbit coupling, with no atom moved.", "Coordinates of k are in the reciprocal axes of the conventional cell.", "The remaining notes are on the crystal's structure and ground state.", "The gap in r²SCAN is typically 20 to 30% too narrow, by our tests."], "values": {"r²SCAN_gap_without_the_coupling_eV": 3.44, "r²SCAN_gap_with_the_coupling_eV": 3.43, "valence_top_at": "near k = (0.35, 0.35, 0)", "conduction_bottom_at": "Γ", "valence_spin_splitting_meV": 10, "conduction_spin_splitting_meV": 0, "conduction_spin_splitting_coefficient_α_eV_Å": 0.1}, "structure": {"cell": {"a": 5.961, "c": 7.694}, "sites": [["In", "3a", 0, 0, 0], ["Sb", "3a", 0, 0, 0.3898], ["O", "9b", 0.1853, 0.8147, 0.8895]], "relaxed_in": "r²SCAN", "starting_structure": "a calculated one from the Open Quantum Materials Database"}, "ground_state": {"method": "r²SCAN", "program": "dft", "energy_above_hull_meV_per_atom": 78, "magnetic_order": "none"}, "notes_on_the_results": {"notes": ["Without the coupling, neither edge is a threefold level that lies clear of the other bands, so no split-off energy is given.", "Spins at the valence edge: the band's two branches lie 9.7 meV apart. The edge is a valley away from the k-points at which time reversal makes them meet, so it has no linear coefficient.", "Spins at the conduction edge: the band's two branches lie within 1 meV of each other. Near Γ they part by 2αk, with a linear coefficient α of 0.10 eV Å across [0 0 1] and next to nothing along it. The spins circle round the point at right angles to k, in Rashba's pattern. Their component along any one axis makes up at most 50% of their squared length, with each direction of k weighted by its splitting squared. Rashba's pattern makes up 100% of the spins' squared length, with the same weights."]}, "run_times": {"this_property": ["r²SCAN+SOC single point with band energies (5 atoms, 108 k-points, with a search for the band edges over many further k-points): 8 s on 16 vCPUs (AMD EPYC)."]}}